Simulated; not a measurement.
{"formula": "Ba4Nb2O9", "space_group": "P6_3/m", "property": "barrier to an ion's migration", "of": {"ion": "O", "charge": -2, "mechanism": "vacancy", "path": "the easiest"}, "method": {"name": "a search for hops in the learned potential PET-MAD, which gave no path to be calculated in r²SCAN", "program": "UPET 0.3.1 and ASE 3.30", "known_error": "For doubly charged ions in crystals without moments we have compared only four barriers with measurements, which plain r²SCAN missed by 0.1 to 0.3 eV, three of them too low."}, "notes": ["Within one search, any second potential only recalculates the energies, with no atom moved, and its figures aren't given here.", "The remaining notes are on the crystal's structure and ground state.", "In a wide-gap oxide of Ti, V, Nb, Ta, Mo or W, the gap in r²SCAN is typically 0 to 15% below the measured edge of absorption, by our tests."], "values": {"barrier_eV": null}, "structure": {"cell": {"a": 6.089, "c": 16.547}, "sites": [["Ba", "2a", 0, 0, 0.25], ["Ba", "2b", 0, 0, 0], ["Ba", "4f", "1/3", "2/3", 0.1351], ["Nb", "4f", "1/3", "2/3", 0.6591], ["O", "6h", 0.4733, 0.0431, 0.25], ["O", "12i", 0.1101, 0.3553, 0.6088]], "relaxed_in": "r²SCAN", "starting_structure": "a calculated one from the Materials Project"}, "ground_state": {"method": "r²SCAN", "program": "dft", "energy_above_hull_meV_per_atom": 0, "magnetic_order": "none"}, "notes_on_the_results": {"notes": ["No barrier is given, since in the learned potential PET-MAD the atoms round the vacancy rearrange too far for it to be followed from site to site. That rests on structures that the potential relaxed and DFT didn't."]}, "run_times": {"this_property": ["The learned potential PET-MAD, relaxations and nudged elastic bands for a vacancy's hops, unfinished (89 atoms): 62 s on 16 vCPUs (Intel Xeon)."]}}